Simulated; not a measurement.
{"formula": "C24H8O6", "space_group": "P2_1/c", "property": "orbital make-up of the electronic states", "method": {"name": "r²SCAN+rVV10, with Löwdin's projections of the states", "program": "our DFT code", "known_error": "In our tests on 61 crystals, our DFT code and VASP agreed within 0.05 eV on a centre and 1 point on a share nine times in ten, but another choice of orbitals often changes a share by 10 to 60% of itself, and typically moves a centre by 0.1 eV, or by 0.3 for an early metal's d and 0.7 for a metal's p."}, "notes": ["Our DFT code projects the states on free atoms' orbitals, made orthogonal by Löwdin's method, and our own script averages over energy, so counts and shares are approximate.", "A shell's centre is the mean energy of the middle 80% of its filled states, over all its element's atoms, and its marks are the means around their 10% and 90% points. Its count includes its share of the bonds, so a formally empty shell has one too.", "What a shell has below the lowest energy that is counted, as in the 2s bands of N, O and F, is left out, so its count can be short.", "Energies are from the valence-band top, and states are counted down to −12 eV. A shell may have gaps between its marks, so its centre is a mean and needn't be a level. Weight in a distant band can pull a mark far out, and the centre too.", "The shares of the highest filled and the lowest empty state are means over any states that are degenerate with them. Those within 0.3 eV can differ, since a flatter band nearby can outweigh that state.", "The rest of the states lies in shells that aren't named, such as most elements' outer s, or in no orbital, as between the atoms."], "caution": "The crystal's structure or ground state is in some doubt; see the notes after the results.", "structure": {"cell": {"a": 3.656, "b": 18.827, "c": 10.668, "beta": 94.98}, "sites": [["C", "4e", -0.0074, 0.1949, 0.0671], ["C", "4e", 0.0673, 0.5749, 0.5154], ["C", "4e", 0.1317, 0.6476, 0.5271], ["C", "4e", 0.1281, 0.0483, 0.0961], ["C", "4e", 0.1982, 0.5254, 0.6144], ["C", "4e", 0.1858, 0.17, 0.1756], ["C", "4e", 0.2566, 0.0969, 0.192], ["C", "4e", 0.3216, 0.2205, 0.2717], ["C", "4e", 0.3883, 0.6225, 0.1038], ["C", "4e", 0.3891, 0.5482, 0.7263], ["C", "4e", 0.4788, 0.0001, 0.6815], ["C", "4e", 0.4584, 0.072, 0.302], ["H", "4e", 0.0592, 0.7513, 0.4436], ["H", "4e", 0.285, 0.6687, 0.6098], ["H", "4e", 0.3217, 0.019, 0.5973], ["H", "4e", 0.4424, 0.604, 0.7433], ["O", "4e", 0.1861, 0.6087, 0.0118], ["O", "4e", 0.2742, 0.2161, 0.767], ["O", "4e", 0.4745, 0.6939, 0.1234]], "relaxed_in": "r²SCAN+rVV10", "starting_structure": "a measured one from the Crystallography Open Database"}, "values": {"filled_shells": {"C 2p": {"electrons_per_atom": 2.5, "centre_eV": -5.34, "lower_mark_eV": -9.8, "upper_mark_eV": -1.6}, "H 1s": {"electrons_per_atom": 0.7, "centre_eV": -5.97, "lower_mark_eV": -10.0, "upper_mark_eV": -3.4}, "O 2p": {"electrons_per_atom": 4.3, "centre_eV": -4.19, "lower_mark_eV": -7.7, "upper_mark_eV": -1.5}}, "shares_within_0.3_eV_of_the_valence_band_top_percent": {"C 2p": 85, "O 2p": 14, "the rest": 1}, "shares_within_0.3_eV_of_the_conduction_band_bottom_percent": {"C 2p": 84, "O 2p": 15, "the rest": 2}, "shares_of_the_highest_filled_state_percent": {"C 2p": 86, "O 2p": 13, "the rest": 1}, "shares_of_the_lowest_empty_state_percent": {"C 2p": 85, "O 2p": 14, "the rest": 1}}, "ground_state": {"method": "r²SCAN+rVV10", "program": "our DFT code", "energy_above_hull_meV_per_atom": 198, "magnetic_order": "none"}, "notes_on_the_results": {"notes": ["The remaining notes are on the crystal's structure and ground state.", "In our tests on crystals of molecules, so narrow a gap in r²SCAN+rVV10 was typically 25 to 40% narrower than HSE06's, which may itself be too narrow."]}, "run_times": {"this_property": ["Our DFT code, r²SCAN+rVV10 single point with density of states (76 atoms, 63 k-points, 270-point k-mesh for the density of states): 4.0 min on 16 vCPUs (Intel Xeon)."]}}